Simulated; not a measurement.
{"formula": "Mg6Rh2Pt", "space_group": "P4_2/mnm", "property": "Bader charges", "method": {"name": "r²SCAN, with Bader's analysis of the density", "program": "our DFT code", "known_error": "In our tests on over 100 crystals, our DFT code's and VASP's mean charges of an element differed by 0.01 e in the median, and by about 0.3 e at most, in perchlorates, where our DFT code's match a calculation with all the electrons."}, "notes": ["Sites are numbered by element in the order of the structure's list, and are given only where an element's atoms differ by 0.05 e or more.", "A Bader charge is not an oxidation state: in a salt it's usually smaller, and in an alloy it also counts how the atoms share the space.", "Our own script averages the atoms' charges, and gives any maximum of the density on a bond between two like atoms of a non-metal or metalloid to those atoms.", "Electrons between the atoms, as in an electride, count as an atom's unless the density has a maximum there.", "The values leave out spin–orbit coupling."], "structure": {"cell": {"a": 8.374, "c": 4.35}, "sites": [["Mg", "4f", 0.3727, 0.3727, 0], ["Mg", "8i", 0.0296, 0.3126, 0], ["Rh", "4g", 0.2994, 0.7006, 0], ["Pt", "2a", 0, 0, 0]], "relaxed_in": "r²SCAN", "starting_structure": "a calculated one from the Alexandria database"}, "values": {"mean_charges_e": {"Mg": 1.48, "Rh": -3.21, "Pt": -2.48}, "charges_of_unlike_sites_e": {"Mg1": 1.55, "Mg2": 1.45}, "mean_basin_volumes_Å3": {"Mg": 6.6, "Rh": 40.9, "Pt": 30.9}}, "ground_state": {"method": "r²SCAN", "program": "our DFT code", "energy_above_hull_meV_per_atom": 62, "magnetic_order": "none"}, "run_times": {"this_property": ["Our DFT code, r²SCAN single point with Bader charges (18 atoms, 300 k-points): 15 s on 16 vCPUs (Intel Xeon)."]}}